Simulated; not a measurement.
{"formula": "Sc3ZrRu2", "space_group": "P4/mmm", "property": "Bader charges", "method": {"name": "r²SCAN, with Bader's analysis of the density", "program": "our DFT code", "known_error": "In our tests on over 100 crystals, our DFT code's and VASP's mean charges of an element differed by 0.01 e in the median, and by about 0.3 e at most, in perchlorates, where our DFT code's match a calculation with all the electrons."}, "notes": ["Sites are numbered by element in the order of the structure's list, and are given only where an element's atoms differ by 0.05 e or more.", "A Bader charge is not an oxidation state: in a salt it's usually smaller, and in an alloy it also counts how the atoms share the space.", "Our own script averages the atoms' charges, and gives any maximum of the density on a bond between two like atoms of a non-metal or metalloid to those atoms.", "Electrons between the atoms, as in an electride, count as an atom's unless the density has a maximum there."], "structure": {"cell": {"a": 3.216, "c": 10.963}, "sites": [["Sc", "1a", 0, 0, 0], ["Sc", "2g", 0, 0, 0.283], ["Zr", "1d", 0.5, 0.5, 0.5], ["Ru", "2h", 0.5, 0.5, 0.1492]], "relaxed_in": "r²SCAN", "starting_structure": "a calculated one from the Alexandria database"}, "values": {"mean_charges_e": {"Sc": 1.39, "Zr": -0.51, "Ru": -1.84}, "charges_of_unlike_sites_e": {"Sc1": 1.5, "Sc2": 1.34}, "mean_basin_volumes_Å3": {"Sc": 11.3, "Zr": 29.7, "Ru": 25.0}}, "ground_state": {"method": "r²SCAN", "program": "our DFT code", "energy_above_hull_meV_per_atom": 96, "magnetic_order": "none"}, "run_times": {"this_property": ["Our DFT code, r²SCAN single point with Bader charges (6 atoms, 726 k-points): 12 s on 4 vCPUs (AMD EPYC)."]}}